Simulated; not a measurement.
{"property": "formation energy and charge levels of a defect in a 2D semiconductor or insulator", "host": "monolayer GeSe (puckered)", "formula": "GeSe", "defect": "the atoms of SH on a site of Se", "symbol": "SH_Se", "series": ["Groups on a site of Se, in monolayer GeSe, with what is put in changing", "Monolayers with SH on the site of an anion, with the host changing"], "method": "Plane-wave PAW DFT in our DFT code, on a free-standing monolayer that repeats only in its plane, with no symmetry and no vibrations. r²SCAN+rVV10 made 89 rough relaxations in a cell of 48 sites at one k-point, from different sites, remade bonds, random moves and net spins, and from the lowest neutral shapes among 120 relaxations in a learned potential. The search had no starts from the learned potential PET-MAD. In 3,051 other cases its starts gave a neutral form over 0.1 eV (4% of a typical gap) below the other first starts' in 1.0%, and such a form of another defect in 2.4%. That test covered only neutral states. r²SCAN+rVV10 relaxed the lowest few at each charge in the main cell of 100 sites at Γ, and HSE06, which has no dispersion here, relaxed the lowest few of those, and each charge's shape at the next. r²SCAN+rVV10 also tried HSE06's lowest. rev-vdW-DF2 relaxed only r²SCAN+rVV10's lowest, or failing that HSE06's. Each of these three functionals has its own lattice, which is held. Forces were brought under 0.025 eV/Å. The charges from −2 to +2 were tried. The screened hybrid is a single point on HSE06's structure. It is r²SCAN with a share of exact exchange that follows the sheet's calculated screening, from 8% at short range to 100% at long range. Spin–orbit coupling is only in the values that name it, which are single points with any moment along the normal. Each listed charge's lowest state in the main cell was tested by our DFT code's search for lower electronic states. A charged cell is corrected to a lone defect by our own form of the dielectric-slab correction (after Komsa and others, Phys. Rev. X 4, 031044), with r²SCAN+rVV10's static polarisabilities and the far atoms' potentials. The large cell has 196 sites.", "lab_check_and_known_error": "This kind missed its lab check for levels, sites and ionisation energies, and passed it for the type of doping. The levels were measured by tunnelling in Mo and W dichalcogenides on substrates, while these sheets are free, and are themselves uncertain by 0.1 to 0.35 eV. With spin–orbit shifts added, HSE06's one-electron levels missed 21 measured depths by 0.30 eV on average (14% of the gap, against a mark of 10%), mostly by being shallower, and ordered 87% of clearly different pairs rightly. Its charge transition levels missed 12 by 0.29 eV (15%), the screened hybrid's by 0.27 (14%), and both ordered only 55% rightly. HSE06 had the measured type of doping in 24 of 26 cases, and the site, shape or spin in 10 of 14, some of them measured on thicker crystals, and two hosts' ionisation energies missed by 3% on average. Before doubtful measurements were set aside those were 25 of 29, 10 of 15 and, for three hosts, 6%. No formation energy was checked against a measurement. In r²SCAN+rVV10, and mostly in Mo and W dichalcogenides, a cell about twice as large moved formation energies and levels by 0.02 eV on average (under 1% of the mean energy or gap), though a shallow carrier's can move by 0.2. In that functional VASP repeated 49 formation energies to 0.02 eV on average (0.7% of their mean size), and 99 levels to under 0.01 eV (0.3% of the gap). In 59 cases from across this kind, a search with three times the starts found an HSE06 state that was over 0.1 eV lower (4% of a typical gap) at 10 of 195 charges, by up to 0.85 eV, though at none in a Mo or W dichalcogenide.", "definitions": "A defect counts as named while its guests stay near their sites and no other atom leaves its own by most of a bond. Other defects of the same atoms, such as swaps, weren't searched in full. Charge transition levels are thermodynamic, between the lowest shapes and spins found at each charge, and include the weakly screened energy of charging a sheet in vacuum. Of the band gaps, only the screened hybrid's and G₀W₀'s have that energy too, so a level just beyond another method's edge (a negative depth) can be inside a free sheet's gap. The screened hybrid's depths can be a few tenths of an eV too large, as its gap is mostly wider than G₀W₀'s and lacks spin–orbit coupling. A substrate or a dielectric would narrow the gap, and make donors and acceptors shallower. A carrier spreads over the cell if its mean weight on the outer half of the atoms is over 60% of that on all. A charge that is only such a carrier isn't counted, and a method that doesn't hold a charge has no value for its levels. A defect that is positive at mid-gap acts as a donor, and one that is negative as an acceptor, while a neutral one may still be a deep trap. There two charges are given where a level lies within 0.1 eV, and a neutral defect's spread carrier counts as given up. The screening length is 2π times the in-plane polarisability. One-electron levels are Kohn–Sham eigenvalues above that method's valence band, aligned by the far atoms with no charge correction. They're among the ten bands on either side of the last filled one, less those that spread over the cell. Without spin or spin–orbit coupling each holds two electrons. HSE06's solid reservoirs have r²SCAN+rVV10's cells, which are scaled to its own minimum unless they hold layers, chains or molecules. In a limit that is rich in one of the host's elements, the monolayer sets the other's, and no further compound is considered. A method in which the monolayer is unstable against its elements has no such limits. Heights count from the bent sheet, and nearest atoms are in Å from the defect's middle, with z along the normal. Moments are Hirshfeld's. A small v is a vacancy.", "notes": ["SH_Se(0) is counted, in r²SCAN+rVV10 and the runs that start from it, with another shape. There: One S lies 0.24 Å inwards from a site of Se, with 3 Ge at 2.42 (×2) and 2.44 Å. One H lies 1.54 Å beyond the sheet's outer plane of atoms, in line with a site of Ge along the normal, with 1 Ge at 1.58 Å. The sheet bends by 0.2 Å across the cell.", "SH_Se(0) ended with another shape in rev-vdW-DF2 than it started with.", "SH_Se(-1) bends or strains the whole cell, so its energy depends on the cell's size.", "At the charge +2, r²SCAN+rVV10 didn't hold a further hole at the defect.", "In HSE06 the level to the charge -2 lies well inside the conduction band, and isn't listed."], "host_values": {"lattice_constants_Å": {"HSE06": [3.798, 4.605], "r²SCAN+rVV10": [3.765, 4.633], "rev-vdW-DF2": [3.96, 4.285]}, "bonds_in_HSE06_Å": {"Ge–Se": [2.52, 2.57]}, "band_gap_eV": {"HSE06": 1.91, "screened hybrid": 2.65, "r²SCAN+rVV10": 1.61, "rev-vdW-DF2": 1.19, "r²SCAN+rVV10 with spin–orbit coupling": 1.57, "G₀W₀ from r²SCAN, on HSE06's structure": 2.65}, "valence_band_from_the_vacuum_eV": {"HSE06": -5.12, "screened hybrid": -5.51, "r²SCAN+rVV10": -4.99, "rev-vdW-DF2": -4.71, "r²SCAN+rVV10 with spin–orbit coupling": -4.97}, "static_screening_length_in_r²SCAN+rVV10_Å": 46.0, "carriers_trapped_by_the_perfect_sheet": {"about": "In the same cells and methods, the sheet with no defect was searched for a pair of holes or of electrons that traps itself, from joined atoms and broken bonds, and in HSE06 for a single carrier, from a few distortions. A positive depth means that they are lower trapped than in the band, and a negative one that the state is metastable. No barrier to trapping was calculated, and none of this was checked against a measurement.", "states": [{"carriers": "an electron", "structure_in_HSE06": "No bond is made or broken. The largest moment is 0.23 μB, on Ge.", "transition": "(0/-1)", "below_the_conduction_band_eV": {"HSE06": -0.34, "screened hybrid": 0.04}}, {"carriers": "two electrons", "structure_in_HSE06": "Of the host's atoms, these have drawn together: Ge–Ge from 3.94 to 2.61 Å, Ge–Se from 3.45 to 2.61 Å and Ge–Se from 3.45 to 2.74 Å. Of the host's atoms, these have drawn apart: Ge–Se from 2.57 to 3.12 Å, Ge–Se from 2.57 to 3.16 Å and Ge–Se from 2.57 to 3.47 Å. The sheet bends by 0.3 Å across the cell.", "transition": "(0/-2)", "below_the_conduction_band_eV": {"HSE06": -0.17, "screened hybrid": 0.22, "r²SCAN+rVV10": -0.33}}]}, "formation_energy_eV_per_formula_unit": {"HSE06": -0.36, "r²SCAN+rVV10": -0.17, "rev-vdW-DF2": -0.29}}, "formation_energy_when_neutral_eV": {"caution": "Some of these results are doubtful; see the notes after them.", "from α-S, H₂ gas and solid Se (P3_121)": {"HSE06": 1.02, "r²SCAN+rVV10": 0.88, "rev-vdW-DF2": 0.89, "r²SCAN+rVV10 in the large cell": 0.88}, "on the two limits": "They are lower bounds, since a guest's own compounds with the host's elements may form first, which can raise them by several eV.", "Ge-rich, with S from α-S and H from H₂ gas": {"HSE06": 0.66, "r²SCAN+rVV10": 0.71, "rev-vdW-DF2": 0.6}, "Se-rich, with S from α-S and H from H₂ gas": {"HSE06": 1.02, "r²SCAN+rVV10": 0.88, "rev-vdW-DF2": 0.89}, "notes_on_the_results": {"caution": ["At the charge 0, r²SCAN+rVV10 has another shape or spin than HSE06, and rev-vdW-DF2 starts from that."]}}, "charge_with_the_Fermi_level_at_mid_gap": {"HSE06": "+1 or -1", "screened hybrid": "+1 or -1", "r²SCAN+rVV10": "+1 or -1", "rev-vdW-DF2": "0 or -1"}, "charges_stable_within_the_gap": {"HSE06": [1, -1], "screened hybrid": [1, -1]}, "charge_transition_levels": [{"transition": "(+1/0)", "from_the_vacuum_eV": {"HSE06": -3.92, "screened hybrid": -4.02, "r²SCAN+rVV10": -4.07, "rev-vdW-DF2": -4.22, "r²SCAN+rVV10 with spin–orbit coupling": -4.07, "r²SCAN+rVV10 in the large cell": -4.07}, "above_the_valence_band_eV": {"HSE06": 1.2, "screened hybrid": 1.5, "r²SCAN+rVV10": 0.92, "rev-vdW-DF2": 0.49, "r²SCAN+rVV10 with spin–orbit coupling": 0.9, "r²SCAN+rVV10 in the large cell": 0.91}, "below_the_conduction_band_eV": {"HSE06": 0.71, "screened hybrid": 1.16, "r²SCAN+rVV10": 0.68, "rev-vdW-DF2": 0.7, "r²SCAN+rVV10 with spin–orbit coupling": 0.66, "r²SCAN+rVV10 in the large cell": 0.69}, "notes_on_the_results": {"caution": ["At the charge 0, r²SCAN+rVV10 has another shape or spin than HSE06, and rev-vdW-DF2 starts from that. In HSE06 the charge 0 is never the lowest (negative U)."]}}, {"transition": "(0/-1)", "from_the_vacuum_eV": {"HSE06": -4.36, "screened hybrid": -4.37, "r²SCAN+rVV10": -4.25, "rev-vdW-DF2": -4.03, "r²SCAN+rVV10 with spin–orbit coupling": -4.25, "r²SCAN+rVV10 in the large cell": -4.22}, "above_the_valence_band_eV": {"HSE06": 0.76, "screened hybrid": 1.15, "r²SCAN+rVV10": 0.74, "rev-vdW-DF2": 0.68, "r²SCAN+rVV10 with spin–orbit coupling": 0.72, "r²SCAN+rVV10 in the large cell": 0.76}, "below_the_conduction_band_eV": {"HSE06": 1.15, "screened hybrid": 1.51, "r²SCAN+rVV10": 0.87, "rev-vdW-DF2": 0.51, "r²SCAN+rVV10 with spin–orbit coupling": 0.84, "r²SCAN+rVV10 in the large cell": 0.84}, "notes_on_the_results": {"caution": ["At the charge 0, r²SCAN+rVV10 has another shape or spin than HSE06, and rev-vdW-DF2 starts from that. In HSE06 the charge 0 is never the lowest (negative U)."]}}, {"transition": "(+1/-1)", "from_the_vacuum_eV": {"HSE06": -4.14, "screened hybrid": -4.19, "r²SCAN+rVV10": -4.16, "rev-vdW-DF2": -4.12, "r²SCAN+rVV10 with spin–orbit coupling": -4.16, "r²SCAN+rVV10 in the large cell": -4.15}, "above_the_valence_band_eV": {"HSE06": 0.98, "screened hybrid": 1.32, "r²SCAN+rVV10": 0.83, "rev-vdW-DF2": 0.59, "r²SCAN+rVV10 with spin–orbit coupling": 0.81, "r²SCAN+rVV10 in the large cell": 0.84}, "below_the_conduction_band_eV": {"HSE06": 0.93, "screened hybrid": 1.33, "r²SCAN+rVV10": 0.78, "rev-vdW-DF2": 0.6, "r²SCAN+rVV10 with spin–orbit coupling": 0.75, "r²SCAN+rVV10 in the large cell": 0.77}}], "agreement_of_the_methods": "HSE06, r²SCAN+rVV10 and rev-vdW-DF2 agree on the sign of the formation energy from the elements, and span 0.14 eV, or 14% of the largest. HSE06, screened hybrid, r²SCAN+rVV10 and rev-vdW-DF2 agree on its charge at mid-gap, though a level lies close to there. From the vacuum, the 4 functionals' (+1/0) levels span 0.30 eV, or 16% of HSE06's gap. From the vacuum, the 4 functionals' (0/-1) levels span 0.34 eV, or 18% of HSE06's gap. From the vacuum, the 4 functionals' (+1/-1) levels span 0.07 eV, or 4% of HSE06's gap.", "states": [{"charge": 1, "method": "HSE06", "net_spin_μB": 0, "structure": "One S lies 0.15 Å inwards and 0.12 Å sideways from a site of Se, with 3 Ge at 2.36 and 2.46 (×2) Å. One H lies 0.84 Å beyond the sheet's outer plane of atoms, in line with a site of Se on the sheet's far side along the normal, with 1 Ge at 1.52 Å.", "Bader_charges_e": ["S -0.92", "H -0.26"], "one_electron_levels_in_the_gap_eV": {"HSE06": [], "r²SCAN+rVV10 with spin–orbit coupling": []}, "charge_correction_eV": 0.58, "nearest_atoms": ["S 0.93 1.14 0.96", "H -0.93 -1.14 2.06", "Ge -0.95 -2.15 0.92", "Ge 0.98 0.59 -1.34", "Ge 2.76 2.75 1.21", "Ge -0.88 2.79 1.19", "Se -2.84 1.09 1.14", "Se 0.95 -3.56 1.13", "Se -2.88 -3.53 1.15", "Se -0.96 -1.19 -1.24", "Ge 2.86 -1.69 1.24", "Se 2.82 3.34 -1.24", "Se -0.97 3.37 -1.25", "Se 2.81 -1.20 -1.22", "Se 4.69 1.03 1.14"]}, {"charge": 0, "method": "HSE06", "net_spin_μB": 1, "structure": "One S lies 0.21 Å inwards and 0.08 Å sideways from a site of Se, with 3 Ge at 2.33, 2.41 and 2.46 Å. One H lies 0.59 Å beyond the sheet's outer plane of atoms, in line with a site of Se on the sheet's far side along the normal, with 1 Ge at 1.55 Å. Around a taken site of Se, Ge–Ge has closed from 3.94 to 3.38 Å. The sheet bends by 0.2 Å across the cell.", "largest_moments_μB": ["Ge 0.21", "Se 0.21", "Se 0.16", "S 0.07", "Ge 0.06"], "Bader_charges_e": ["S -0.89", "H -0.31"], "one_electron_levels_in_the_gap_eV": {"HSE06": ["0.61: up, filled, 48% on Se, 43% on Ge, 7% on S", "1.43: down, empty, 48% on Ge, 43% on Se, 6% on S"], "r²SCAN+rVV10 with spin–orbit coupling": ["0.39: filled", "1.06: empty"]}, "nearest_atoms": ["S -0.93 -1.10 0.83", "H 0.93 1.10 1.73", "Ge 1.07 0.08 0.57", "Ge -0.86 -1.80 -1.47", "Ge -2.66 0.63 1.10", "Se -0.88 3.57 1.05", "Se 2.90 3.51 1.09", "Se 0.95 1.48 -1.51", "Se 3.08 -1.39 1.38", "Ge -2.74 -4.01 1.22", "Ge 1.02 -4.04 1.30", "Se -2.76 -3.48 -1.25", "Se -4.59 -1.07 1.04", "Se 1.05 -3.49 -1.16", "Se -2.75 1.28 -1.33"], "next_states_found": [{"higher_by_eV": {"HSE06": 0.0}, "net_spin_μB": 1, "structure": "One S lies 0.18 Å inwards and 0.15 Å sideways from a site of Se, with 3 Ge at 2.38 and 2.44 (×2) Å. One H lies 0.61 Å beyond the sheet's outer plane of atoms, in line with a site of Se on the sheet's far side along the normal, with 1 Ge at 1.55 Å. The sheet bends by 0.2 Å across the cell."}, {"higher_by_eV": {"HSE06": 0.04}, "net_spin_μB": 1, "structure": "One S lies 0.23 Å inwards from a site of Se, with 3 Ge at 2.41 and 2.44 (×2) Å. One H lies 1.55 Å beyond the sheet's outer plane of atoms, in line with a site of Ge along the normal, with 1 Ge at 1.58 Å."}]}, {"charge": -1, "method": "HSE06", "net_spin_μB": 0, "structure": "One Ge lies 1.09 Å inwards and 0.50 Å sideways from a site of Ge, with 1 H at 1.54 Å, 1 S at 2.31 Å, 1 Se at 2.44 Å and 1 Ge at 2.57 Å. From it, that site's other neighbours are 1 Se at 3.20 Å. One S lies 0.47 Å inwards and 0.26 Å sideways from a site of Se, with 3 Ge at 2.31, 2.40 and 2.44 Å. One H lies 0.15 Å outwards and 0.46 Å sideways from a site of Ge, with 1 Ge at 1.54 Å. Those two sites are 2.57 Å apart. Of the host's atoms, these have drawn together: Ge–Se from 3.45 to 2.71 Å. Of the host's atoms, these have drawn apart: Ge–Se from 2.57 to 3.14 Å. The sheet bends by 0.4 Å across the cell.", "Bader_charges_e": ["Ge +0.82", "S -0.90", "H -0.31"], "one_electron_levels_in_the_gap_eV": {"HSE06": [], "r²SCAN+rVV10 with spin–orbit coupling": []}, "charge_correction_eV": 0.55, "nearest_atoms": ["Ge 0.64 0.02 0.00", "S -1.38 -0.99 0.46", "H 0.74 0.97 1.22", "Ge -1.38 -1.99 -1.72", "Ge -3.11 0.69 0.81", "Se 0.47 1.57 -1.88", "Ge 2.35 -1.64 -0.95", "Se 2.46 3.41 0.95", "Se 2.82 -1.77 1.50", "Se -1.31 3.50 0.85", "Ge 0.50 -4.04 1.30", "Ge -3.18 -4.10 1.18", "Se 0.56 -3.52 -1.17", "Se -4.99 -1.07 0.85", "Se -3.25 1.36 -1.60", "Se -3.24 -3.64 -1.31", "Ge 2.65 2.88 -1.49", "Ge 4.48 0.18 1.38"], "next_states_found": [{"higher_by_eV": {"HSE06": 0.04}, "net_spin_μB": 0, "structure": "One Ge lies 1.10 Å inwards and 0.48 Å sideways from a site of Ge, with 1 H at 1.54 Å, 2 Se at 2.44 Å and 1 Ge at 2.57 Å. From it, that site's other neighbours are 1 Se at 3.14 Å. One S lies 0.21 Å inwards and 0.21 Å sideways from a site of Se, with 3 Ge at 2.37 and 2.45 (×2) Å. One H lies 0.11 Å outwards and 0.59 Å sideways from a site of Ge, with 1 Ge at 1.54 Å. Those two sites are 3.44 Å apart. Of the host's atoms, these have drawn together: Ge–Se from 3.45 to 2.72 Å. Of the host's atoms, these have drawn apart: Ge–Se from 2.57 to 3.12 Å. The sheet bends by 0.4 Å across the cell."}, {"higher_by_eV": {"HSE06": 0.04}, "net_spin_μB": 0, "structure": "One Ge lies 1.13 Å inwards and 0.53 Å sideways from a site of Ge, with 1 H at 1.54 Å, 2 Se at 2.44 Å and 1 Ge at 2.57 Å. One S lies 0.11 Å outwards and 0.75 Å sideways from a site of Se, with 3 Ge at 2.37, 2.42 and 2.56 Å. One H lies 0.09 Å outwards and 0.59 Å sideways from a site of Ge, with 1 Ge at 1.54 Å. Those two sites are 2.57 Å apart. Of the host's atoms, these have drawn apart: Ge–Se from 2.57 to 3.03 Å and Ge–Se from 2.57 to 3.15 Å. The sheet bends by 0.3 Å across the cell."}]}], "lowest_neutral_shapes_of_the_search": [{"method": "r²SCAN+rVV10, roughly, in the small cell", "above_the_lowest_eV": 0.0, "net_spin_μB": 1, "structure": "One S lies 0.19 Å inwards from a site of Se, with 3 Ge at 2.42 Å. One H lies 1.55 Å beyond the sheet's outer plane of atoms, in line with a site of Ge along the normal, with 1 Ge at 1.58 Å."}, {"method": "r²SCAN+rVV10, roughly, in the small cell", "above_the_lowest_eV": 0.01, "net_spin_μB": 1, "structure": "One S lies 0.08 Å inwards from a site of Se, with 3 Ge at 2.35, 2.42 and 2.46 Å. One H lies 1.54 Å beyond the sheet's outer plane of atoms, in line with a site of Ge along the normal, with 1 Ge at 1.58 Å."}, {"method": "r²SCAN+rVV10, roughly, in the small cell", "above_the_lowest_eV": 0.02, "net_spin_μB": 1, "structure": "One S lies 0.16 Å inwards and 0.08 Å sideways from a site of Se, with 3 Ge at 2.33, 2.42 and 2.44 Å. One H lies 0.63 Å beyond the sheet's outer plane of atoms, in line with a site of Se on the sheet's far side along the normal, with 1 Ge at 1.55 Å. Around a taken site of Se, Ge–Ge has closed from 3.95 to 3.38 Å."}, {"method": "r²SCAN+rVV10, roughly, in the small cell", "above_the_lowest_eV": 0.02, "net_spin_μB": 1, "structure": "One S lies 0.16 Å inwards and 0.11 Å sideways from a site of Se, with 3 Ge at 2.39 and 2.42 (×2) Å. One H lies 0.67 Å beyond the sheet's outer plane of atoms, in line with a site of Se on the sheet's far side along the normal, with 1 Ge at 1.55 Å."}], "run_times": ["r²SCAN+rVV10 single point in our DFT code (48 atoms): 20 s on 4 vCPUs (AMD EPYC).", "r²SCAN+rVV10 rough relaxations of the search, up to eight in turn, in our DFT code, 17 runs (49 atoms): 311 to 3,080 s each on 4 vCPUs (AMD EPYC 9755).", "relaxations with a learned potential, and not DFT (49 atoms): 7 s on one shared H100.", "r²SCAN+rVV10 single point in our DFT code, 6 runs (100 to 101 atoms): 56 to 328 s each on 16 vCPUs (AMD EPYC, AMD EPYC 9755, Intel Xeon).", "r²SCAN+rVV10 relaxation in our DFT code, 12 runs (101 atoms): 228 to 938 s each on 16 vCPUs (AMD EPYC 9755).", "HSE06 single point in our DFT code (100 atoms): 16 s on one H200.", "HSE06 relaxation in our DFT code, 16 runs (101 atoms): 16 to 43 s each on one H100.", "HSE06 search for a lower electronic state in our DFT code, 6 runs (101 atoms): 42 to 52 s each on one H100.", "r²SCAN+rVV10 search for a lower electronic state in our DFT code, 6 runs (101 atoms): 384 to 695 s each on 16 vCPUs (AMD EPYC 9755).", "screened hybrid single point in our DFT code (100 atoms): 41 s on one H200.", "screened hybrid single point with a search for a lower electronic state in our DFT code, 4 runs (101 atoms): 58 to 164 s each on one H100.", "rev-vdW-DF2 single point in our DFT code (100 atoms): 39 s on 16 vCPUs (AMD EPYC).", "rev-vdW-DF2 relaxation with a search for a lower electronic state in our DFT code, 4 runs (101 atoms): 301 to 801 s each on 16 vCPUs (AMD EPYC 9755, Intel Xeon Platinum 8488C).", "r²SCAN+rVV10 spin–orbit single point in our DFT code (100 atoms): 13 s on one H200.", "r²SCAN+rVV10 spin–orbit single point with a search for a lower electronic state in our DFT code, 4 runs (101 atoms): 15 to 47 s each on one H100.", "r²SCAN+rVV10 single point in our DFT code (196 atoms): 15 s on one H100.", "r²SCAN+rVV10 relaxation in our DFT code, 4 runs (197 atoms): 19 to 48 s each on one H100."]}